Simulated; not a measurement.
{"formula": "Sc6InS4", "space_group": "Cmcm", "property": "electron–phonon coupling and superconductivity", "method": {"name": "Harmonic phonons and their coupling to the electrons by linear response in r²SCAN, without spin–orbit coupling, and then the isotropic Eliashberg equations, with an assumed μ* of 0.13, the conventional value (arXiv:cond-mat/9604124), which we take at the phonons' root mean square energy", "program": "dft", "known_error": "In our tests on 39 superconductors it gave 0.3 to 5.5 times the measured transition temperature, and typically 1.3 times, on 20 its λ was typically 1.5 times the value inferred from experiment, and a few metals that hardly superconduct, or don't, got transitions of up to 12 K."}, "notes": ["The mesh of phonons stands for a supercell 11 Å wide. The electrons' smearing of 0.4 eV, with which the phonons were calculated, can hide a weak charge-density wave. For the sums over the Fermi surface, the phonons and their coupling were interpolated onto a much denser mesh.", "A transition temperature of zero means that none was found down to 0.1 K.", "Our own script gets the gap at 0 K, which is Δ and not 2Δ, from the isotropic transition by Mitrović's fit, the coherence length from that gap, and the penetration depth from λ and the plasma energy, as means over directions for a crystal without defects."], "caution": "Some of these results are doubtful; see the notes after them.", "structure": {"cell": {"a": 3.685, "b": 12.318, "c": 18.866}, "sites": [["Sc", "4a", 0, 0, 0], ["Sc", "4c", 0, 0.1438, 0.25], ["Sc", "8f", 0, 0.2731, 0.5849], ["Sc", "8f", 0, 0.4599, 0.1586], ["In", "4c", 0, 0.8305, 0.25], ["S", "8f", 0, 0.0915, 0.1214], ["S", "8f", 0, 0.3617, 0.0403]], "relaxed_in": "r²SCAN", "starting_structure": "a guess, made by putting other elements into another crystal's structure, and relaxing or resizing it with learned potentials"}, "values": {"electron_phonon_coupling_lambda": 0.38, "lambda_by_the_element_that_moves": {"Sc": 0.23, "In": 0.07, "S": 0.08}, "three_lowest_branches_share_of_lambda_percent": 16, "most_strongly_coupled_share_of_the_zone_that_gives_half_of_lambda_percent": 42, "superconducting_temperature_K": 0.19, "superconducting_temperature_at_other_mu_star_K": {"0.10": 0.51, "0.16": 0}, "superconducting_temperature_anisotropic_K": 0.24, "superconducting_temperature_by_mcmillans_formula_K": 0.22, "superconducting_temperature_by_allen_and_dynes_formula_K": 0.23, "superconducting_gap_meV": 0.029, "london_penetration_depth_nm": 110, "coherence_length_nm": 1400, "sommerfeld_coefficient_with_phonon_enhancement_mJ_per_K2_per_mol_of_formula_units": 18, "states_of_both_spins_at_fermi_level_per_eV_per_atom": 0.51, "plasma_energy_eV": 2.2, "root_mean_square_fermi_speed_1e6_m_per_s": 0.26, "coupling_weighted_logarithmic_mean_phonon_energy_meV": 18, "coupling_weighted_root_mean_square_phonon_energy_meV": 22, "lambda_times_mean_square_phonon_energy_meV2": 190, "phonon_energy_below_which_half_of_lambda_lies_meV": 19, "highest_phonon_energy_meV": 47}, "ground_state": {"method": "r²SCAN", "program": "dft", "energy_above_hull_meV_per_atom": 0, "magnetic_order": "none"}, "notes_on_the_results": {"notes": ["The anisotropic transition temperature is from equations that let the gap vary over the Fermi surface, and follow the density of states away from the Fermi level. At a quarter of that temperature, the middle 90% of the states at the Fermi level have gaps of 0.026 to 0.049 meV, a spread of 66% of their mean. With a transition under 1 K, that spread is unsure, and isn't among the values.", "With an eighth of the points on the mesh for the Fermi surface, λ comes out 8% higher, and the transition 0.2 K higher. That is usually mostly the coarser mesh's own error, and no error bar. The full mesh's density of states is within 3% of the converged one. The phonons' own mesh wasn't refined. The phonons were calculated directly at none of the wavevectors that would double the primitive cell, so an instability there could be missed."]}, "run_times": {"this_property": ["r²SCAN single point (22 atoms, 20 k-points): 18 s on 4 vCPUs (Intel Xeon).", "r²SCAN single point (22 atoms, 216 k-points): 15 s on 16 vCPUs (AMD EPYC).", "r²SCAN relaxation (22 atoms, 80 k-points, 2 steps): 8 s on 16 vCPUs (AMD EPYC).", "r²SCAN DFPT electron–phonon coupling with its ground state, Boltzmann resistivity and Eliashberg equations (22 atoms, 135 k-points, 5-point q-mesh, 2,560-point fine k- and q-mesh): 15 h on 60 vCPUs (Intel Xeon).", "Together these used 874 vCPU-hours."]}}